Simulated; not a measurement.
{"formula": "MgZnPdF6", "space_group": "P-31c", "property": "electric field gradients and quadrupole couplings", "method": {"name": "r²SCAN", "program": "dft", "known_error": "In our tests on 74 crystals, none a known magnet or with a U, 83 quadrupole couplings lay typically 10% from the measured ones, but small ones can be far off, and in four salts with nearly degenerate d orbitals Fe's Mössbauer splittings were mostly 1.6 to 3 times too large."}, "notes": ["The gradients are for atoms at rest. Vzz is the tensor's principal value of largest size. A coupling is the size of eQVzz/h, for the isotope's tabulated quadrupole moment Q (Stone, IAEA, INDC(NDS)-0833, 2021).", "The gradients are those of the magnetic state, whose order, uneven filling of the orbitals or slight distortion can give a site a gradient or an asymmetry that the structure's symmetry forbids. Where it makes a site's atoms differ, the largest is given. An NQR line leaves out the hyperfine field of that order, which would split it.", "The remaining notes are on the crystal's structure and ground state.", "r²SCAN can choose the wrong magnetic order, or give one to a crystal that really has none."], "caution": "Some of these results are doubtful; see the notes after them.", "values": {"sites": {"Mg": {"Vzz_1e21_V_per_m2": 0.47, "asymmetry": 0.0, "isotope": "25Mg", "quadrupole_coupling_size_MHz": 2.26, "highest_NQR_line_MHz": 0.677}, "Zn": {"Vzz_1e21_V_per_m2": 1.65, "asymmetry": 0.0, "Vzz_axis": "along c", "isotope": "67Zn", "quadrupole_coupling_size_MHz": 4.88, "highest_NQR_line_MHz": 1.46}, "Pd": {"Vzz_1e21_V_per_m2": null}, "F": {"Vzz_1e21_V_per_m2": 7.97, "asymmetry": 0.98}}}, "structure": {"cell": {"a": 5.219, "c": 9.154}, "sites": [["Mg", "2c", "1/3", "2/3", 0.25], ["Zn", "2d", "2/3", "1/3", 0.25], ["Pd", "2b", 0, 0, 0], ["F", "12i", 0.0061, 0.3524, 0.1341]], "relaxed_in": "r²SCAN", "starting_structure": "a calculated one from the Alexandria database"}, "ground_state": {"method": "r²SCAN", "program": "dft", "energy_above_hull_meV_per_atom": 30, "magnetic_order": "antiferromagnetic"}, "notes_on_the_results": {"notes": ["In 10²¹ V/m², Vzz comes out as −0.41 (asymmetry 0.00) at Pd. That isn't given as a value, since it's what is left of large parts that cancel, on which our codes have disagreed.", "Where the asymmetry is near 1, Vzz's sign and axis say little.", "The remaining notes are on the crystal's structure and ground state.", "Without a U, the gap in r²SCAN of a compound with moments on an open d shell can be several times too narrow."]}, "run_times": {"this_property": ["r²SCAN single point with electric field gradients (18 atoms, 196 k-points, spin-polarised): 16 s on 16 vCPUs (AMD EPYC)."]}}